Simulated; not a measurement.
{"formula": "Cs2MnBr5", "space_group": "P4/mmm", "property": "effective masses", "method": {"name": "r²SCAN+U+rVV10 without spin–orbit coupling or phonons, as the bare bands' conductivity masses, averaged over each edge's carriers at 300 K", "program": "The DFT code and BoltzTraP2 26.3.1"}, "notes": ["A carrier's mass is the harmonic mean over directions.", "The distance to the next band is the least at one k-point, among the states within 0.1 eV of the edge.", "The moments are held in their order, which a real crystal may have lost at 300 K. Another order, even of nearly the same energy, can halve or double a heavy mass.", "Values are capped at 50 mₑ. A heavier mass is only rough, and the interpolation's noise can make it far too light.", "These masses can depend strongly on the U, and with the same U two codes differed by a quarter in one of our tests. Real carriers in such a crystal may hop as small polarons, which are left out.", "The remaining notes are on the crystal's structure and ground state.", "In our tests on five chlorides and bromides, the gap in r²SCAN with a U was up to 1.5 eV too narrow.", "r²SCAN+U+rVV10 can choose the wrong magnetic order, or give one to a crystal that really has none."], "caution": "Some of these results are doubtful; see the notes after them.", "values": {"electron_mass_mₑ": 7.7, "electron_masses_by_direction_mₑ": {"in the ab plane": 5.1, "along c": "over 50"}, "electron_density_of_states_mass_mₑ": 9.7, "effective_density_of_conduction_states_at_300_K_per_cm3": 7.6e+20, "distance_to_the_next_conduction_band_of_its_spin_eV": 2.73, "hole_mass_mₑ": 1.2, "hole_masses_by_direction_mₑ": {"in the ab plane": 0.84, "along c": 28}, "hole_density_of_states_mass_mₑ": 2.7, "effective_density_of_valence_states_at_300_K_per_cm3": 1.1e+20, "distance_to_the_next_valence_band_of_its_spin_eV": 0.07}, "structure": {"cell": {"a": 7.379, "c": 5.446}, "sites": [["Cs", "2e", 0, 0.5, 0.5], ["Mn", "1a", 0, 0, 0], ["Br", "1b", 0, 0, 0.5], ["Br", "4j", 0.2396, 0.2396, 0]], "relaxed_in": "r²SCAN+U+rVV10 (U = 1.7 eV on Mn)", "starting_structure": "a calculated one, made by putting other elements into a structure from the Materials Project or the Crystallography Open Database and relaxing it with the learned potential PET-OMat"}, "ground_state": {"method": "r²SCAN+U+rVV10", "program": "dft", "energy_above_hull_meV_per_atom": 36, "magnetic_order": "antiferromagnetic"}, "notes_on_the_results": {"notes": ["Electrons: 5.11 mₑ in the ab plane and 7900 along c, with a harmonic mean of 7.67. Their density-of-states mass, with all bands and valleys, is 9.74 mₑ. At the edge's own wavevector, the next band of its spin lies 2.87 eV higher. Among the states within 0.1 eV of the edge, that vertical distance falls to about 2.73 eV.", "The gap of these bands, 0.68 eV, is well under HSE06's, 1.49, so their edges may be other states than the real ones, or have other shapes.", "The magnetic cell is twice as large as the crystal's primitive cell. That folds the bands, so the next band can be the same one, brought from another wavevector."], "on_the_method": {"known_error": "We have no test on magnets or on bands as narrow as its electrons', whose masses depend strongly on the functional and the U, and whose real carriers often hop as small polarons."}}, "run_times": {"this_property": ["r²SCAN+U+rVV10 single point with band energies, 6 runs (16 atoms, 4×4×4 k-mesh, spin-polarised): from 14 s (bands at 17 k-points) to 2.2 min (bands at 320 k-points) on 16 vCPUs, summing to 5.1 min.", "BoltzTraP2, band interpolation and Boltzmann transport (16 atoms, 12 bands, 422 irreducible k-points): 7 s on 4 vCPUs (AMD EPYC).", "Together these used 83 vCPU-minutes."]}}